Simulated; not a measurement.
{"material": "amorphous HfO₂ on GaSb", "family": "amorphous insulators on silicon, germanium and other cubic channels", "design": {"channel": "GaSb", "host": "Hf", "guest": null, "share": 0.3, "nitrogen": 0}, "what": "band alignment of amorphous HfO₂ and GaSb(001), as the mean of 10 stacks", "method": "A stack is periodic, with two abrupt interfaces on GaSb(001), and has no native oxide, interlayer, hydrogen or fixed charge. Both of the channel's faces end in Ga. The insulator has just enough extra anions to take the electrons of the faces' cut bonds. The insulator was melted and quenched between the faces by the learned potential PET-MAD, with every mass set to 25 u, under restraints that keep the channel whole, its back bonds free of anions, the anions apart and the film unpolarised. Then r²SCAN relaxed it for up to about eight steps at one k-point, with the channel's inner planes held, and lined up the two sides by the potentials at their atoms. The insulator's edges are medians over 6 cells of the glass alone, which PET-MAD quenched and r²SCAN relaxed. They are from PBE0 with 1/ε∞ of exact exchange, in one snapshot of PET-MAD's zero-point and 300 K vibrations. The channel's edges are HSE06's at r²SCAN's lattice, with the valence edge raised as spin–orbit coupling raises r²SCAN's. The code is our DFT code, but for the channel's lattice and spin–orbit shift and the glass's ε∞, which are VASP's. The optical permittivity is from r²SCAN in VASP.", "check_against_measurements": {"summary": "This method failed its check, against internal photoemission from one group on 12 channels and photoemission from seven groups on silicon. Between channels, a change in the insulator's conduction edge over the channel's valence edge was 0.68 eV off (root mean square), where 0.5 was allowed and predicting no change gives 0.70. A change of insulator was 0.69 eV off for electrons, against 0.64, and 0.87 for holes, against 0.92. Without silica, both were about twice as far off as predicting no change. Against internal photoemission, the conduction edges of insulators other than silica lay 0.5 eV too low on silicon, on average, and 0.5 eV too high on germanium. Barriers for holes were 0.7 eV too high on average, and Al₂O₃'s and HfO₂'s on silicon 0.9 to 2.3 eV too high. Nine of the alloy channels weren't compared, SiGe among them. The channel's gap, which the barrier for electrons subtracts, is unchecked, as are the density, the permittivity and the bonds.", "properties": {}}, "caveats": ["The potential feels no long-range field, and it sets where the ions near the interface end up, and so the interface's dipole. Melting eight pairs again in r²SCAN moved their mean barriers by up to 0.7 eV, and the standard errors leave that out.", "A stack has a gap if r²SCAN gives it over 0.3 eV at its one k-point. The others are averaged in, and the mean is unsound if they are the majority.", "By our own rule, a cell is partly crystallised if its cations' strongest Bragg peak is over half a perfect crystal's. Glassy ones have 0.15 to 0.4 of it, and some lie between.", "The hybrid's gaps of these glasses can miss those of real films by about 2 eV either way. Silica's is 9.9 eV against a measured 8.9 (Afanas'ev and Stesmans, 2000)."], "percent_of_stacks_with_a_gap": 100.0, "channel_gap_ev": 0.516, "values": {"electron_barrier_ev": 2.408, "hole_barrier_ev": 3.308, "insulator_gap_ev": 6.232, "density_g_cm3": 8.912, "optical_permittivity": 4.128}, "standard_errors_of_sampling": {"electron_barrier_ev": 0.09, "hole_barrier_ev": 0.113, "insulator_gap_ev": 0.142, "density_g_cm3": 0.178, "optical_permittivity": 0.071}, "standard_deviation_between_stacks_ev": 0.218, "with_the_glass_edges_from": {"r2scan": {"electron_barrier_ev": 1.753, "hole_barrier_ev": 2.382}, "hse06": {"electron_barrier_ev": 2.158, "hole_barrier_ev": 3.087}, "dielectric_dependent_pbe0_at_rest": {"electron_barrier_ev": 2.513, "hole_barrier_ev": 3.397}}, "partly_crystallised_but_counted_with_the_rest": {"stacks": "0 of 10", "cells_of_the_glass": "0 of 6"}, "definitions": "The barrier for holes is the channel's valence edge less the insulator's, and that for electrons is the insulator's conduction edge less the channel's. By our own rule, the glass's valence edge passes over one filled level for every 20 anions, which in oxides usually puts it 0.2 to 0.7 eV under the highest, and with nitrogen can put it further. Its conduction edge passes over up to as many empty levels that are spread over fewer than ten atoms.", "run_times": ["r²SCAN and HSE06 on the channel's crystal in our DFT code (8 atoms): 64 s on 16 vCPUs (AMD EPYC).", "melt, quench and vibrations of the glass with PET-MAD, 6 runs (99 atoms): 858 to 1,550 s each on 4 vCPUs (AMD EPYC, Intel Xeon).", "r²SCAN relaxation of the glass in our DFT code, 6 runs (99 atoms): 121 to 575 s each on 16 vCPUs (AMD EPYC, Intel Xeon).", "levels of the glass in our DFT code, once with HSE06 and twice with dielectric-dependent PBE0, 6 runs (99 atoms): 457 to 883 s each on 16 vCPUs (AMD EPYC, Intel Xeon).", "melt and quench of the insulator on the channel with PET-MAD, 10 runs (250 atoms): 523 to 1,205 s each on 16 vCPUs (AMD EPYC, Intel Xeon).", "r²SCAN relaxation of the stack in our DFT code, 10 runs (250 atoms): 425 to 1,038 s each on 16 vCPUs (AMD EPYC, Intel Xeon)."]}